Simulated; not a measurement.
{"formula": "C2H3AgN3O4Re", "space_group": "P-1", "property": "Bader charges", "method": {"name": "r²SCAN+rVV10, with Bader's analysis of the density", "program": "our DFT code", "known_error": "In our tests on over 100 crystals, our DFT code's and VASP's mean charges of an element differed by 0.01 e in the median, and by about 0.3 e at most, in perchlorates, where our DFT code's match a calculation with all the electrons."}, "notes": ["Sites are numbered by element in the order of the structure's list, and are given only where an element's atoms differ by 0.05 e or more.", "A Bader charge is not an oxidation state: in a salt it's usually smaller, and in an alloy it also counts how the atoms share the space.", "Our own script averages the atoms' charges, and gives any maximum of the density on a bond between two like atoms of a non-metal or metalloid to those atoms.", "The values leave out spin–orbit coupling.", "The remaining notes are on the crystal's structure and ground state.", "r²SCAN+rVV10 puts Cu's and Ag's filled d levels too high, so such a compound's gap is typically 0.6 to 1.1 eV too narrow, and can close."], "structure": {"cell": {"a": 6.206, "b": 7.517, "c": 14.206, "alpha": 89.05, "beta": 81.73, "gamma": 89.19}, "sites": [["Ag", "2i", 0.2144, 0.1992, 0.2274], ["Ag", "2i", 0.2186, 0.6969, 0.2447], ["Re", "2i", 0.2576, 0.4838, 0.8095], ["Re", "2i", 0.3123, 1, 0.6676], ["C", "2i", 0.209, 0.2683, 0.4456], ["C", "2i", 0.2381, 0.7865, 0.0273], ["C", "2i", 0.2494, 0.0728, 0.0183], ["C", "2i", 0.2547, 0.5525, 0.448], ["O", "2i", 0.0163, 0.5678, 0.8711], ["O", "2i", 0.1061, 0.1514, 0.6531], ["O", "2i", 0.2523, 0.8783, 0.7736], ["O", "2i", 0.2694, 0.5164, 0.6881], ["O", "2i", 0.2672, 0.2572, 0.8324], ["O", "2i", 0.3314, 0.858, 0.5732], ["O", "2i", 0.4399, 0.8948, 0.3388], ["O", "2i", 0.4772, 0.5774, 0.8528], ["N", "2i", 0.2039, 0.3306, 0.3591], ["N", "2i", 0.2321, 0.8452, 0.1141], ["N", "2i", 0.2321, 0.5111, 0.3607], ["N", "2i", 0.239, 0.0273, 0.1084], ["N", "2i", 0.2407, 0.4039, 0.503], ["N", "2i", 0.2494, 0.9255, 0.9654], ["H", "2i", 0.1933, 0.1303, 0.467], ["H", "2i", 0.2333, 0.6486, 0.0086], ["H", "2i", 0.2557, 0.919, 0.8922], ["H", "2i", 0.2433, 0.4013, 0.5751], ["H", "2i", 0.2562, 0.2065, 0.9898], ["H", "2i", 0.2797, 0.6841, 0.4734]], "relaxed_in": "r²SCAN+rVV10", "starting_structure": "a measured one from the Crystallography Open Database"}, "values": {"mean_charges_e": {"Ag": 0.68, "Re": 2.9, "C": 1.1, "O": -0.95, "N": -0.98, "H": 0.32}, "charges_of_unlike_sites_e": {"O1": -0.95, "O2": -0.95, "O3": -0.99, "O4": -0.94, "O5": -0.95, "O6": -0.92, "O7": -0.94, "O8": -0.95, "N1": -0.79, "N2": -0.78, "N3": -0.79, "N4": -0.79, "N5": -1.37, "N6": -1.37, "H1": 0.18, "H2": 0.19, "H3": 0.57, "H4": 0.56, "H5": 0.19, "H6": 0.23}, "mean_basin_volumes_Å3": {"Ag": 20.2, "Re": 11.3, "C": 8.0, "O": 16.6, "N": 12.1, "H": 4.2}}, "ground_state": {"method": "r²SCAN+rVV10", "program": "our DFT code", "energy_above_hull_meV_per_atom": 184, "magnetic_order": "none"}, "run_times": {"this_property": ["Our DFT code, r²SCAN+rVV10 single point with Bader charges (56 atoms, 60 k-points): 48 s on 16 vCPUs (AMD EPYC)."]}}